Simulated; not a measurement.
{"formula": "Ba12SrPd7", "space_group": "R-3", "property": "electric field gradients and quadrupole couplings", "method": {"name": "r²SCAN", "program": "our DFT code", "known_error": "In our tests on 74 crystals, 83 quadrupole couplings of various elements lay typically 10% from the measured ones, and within 25% four times in five, though small ones can be far off."}, "notes": ["The gradients are for atoms at rest. Vzz is the tensor's principal value of largest size. A coupling is the size of eQVzz/h, for the isotope's tabulated quadrupole moment Q (Stone, IAEA, INDC(NDS)-0833, 2021). A site's number counts its element's sites in the structure's order."], "caution": "Some of these results are doubtful; see the notes after them.", "structure": {"cell": {"a": 16.459, "c": 11.196}, "sites": [["Ba", "18f", 0.0295, 0.4425, 0.6618], ["Ba", "18f", 0.0484, 0.8792, 0.3259], ["Sr", "3a", 0, 0, 0], ["Pd", "3b", 0, 0, 0.5], ["Pd", "18f", 0.0497, 0.8681, 0.834]], "relaxed_in": "r²SCAN", "starting_structure": "a calculated one from the Alexandria database"}, "values": {"sites": {"Ba1": {"Vzz_1e21_V_per_m2": -7.15, "asymmetry": 0.99, "isotope": "137Ba", "quadrupole_coupling_size_MHz": 40.8, "highest_NQR_line_MHz": 23.5}, "Ba2": {"Vzz_1e21_V_per_m2": 0.97, "asymmetry": 0.82, "Vzz_axis": "at right angles to c", "isotope": "137Ba", "quadrupole_coupling_size_MHz": 5.52, "highest_NQR_line_MHz": 3.05}, "Sr": {"Vzz_1e21_V_per_m2": 0.66, "asymmetry": 0.0, "isotope": "87Sr", "quadrupole_coupling_size_MHz": 4.85, "highest_NQR_line_MHz": 0.808}, "Pd1": {"Vzz_1e21_V_per_m2": 2.82, "asymmetry": 0.0, "isotope": "105Pd", "quadrupole_coupling_size_MHz": 45.1, "highest_NQR_line_MHz": 13.5}, "Pd2": {"Vzz_1e21_V_per_m2": -3.09, "asymmetry": 0.41, "isotope": "105Pd", "quadrupole_coupling_size_MHz": 49.4, "highest_NQR_line_MHz": 14.4}}}, "ground_state": {"method": "r²SCAN", "program": "our DFT code", "energy_above_hull_meV_per_atom": 28, "magnetic_order": "none"}, "notes_on_the_results": {"notes": ["At Ba2, a coarser mesh of k-points changes the gradient by 5%.", "The gradient at Pd1 and Pd2 is what is left of large parts that cancel. In our repeats of gradients over 0.3 × 10²¹ V/m² that passed our other checks, our DFT code's and VASP's sizes differed by over a quarter at 3 of 36 sites of Pd and 12 of 55 of Pt.", "At Sr, Pd1 and Pd2, a coarser mesh of k-points may change the gradient by up to a quarter, or by 0.04 × 10²¹ V/m² where it is small.", "Where the asymmetry is near 1, Vzz's sign and axis say little."]}, "run_times": {"this_property": ["Our DFT code, r²SCAN single point with electric field gradients, 2 runs (20 atoms): 16 s (5×5×5 k-mesh) and 80 s (224 k-points) on 16 vCPUs."]}}